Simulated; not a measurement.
{"series": "Ions by the loss of C2H4 from MH2(C2H4), in the gas", "what_changes": "the central atom, M", "about": "These values are gathered from the members' own records, and the series may have further members that aren't given here. A pair of members is compared in the methods that have both. The methods disagree on it if two put it in opposite orders, each by more than any stated margin, and it's otherwise too close to tell if one is within that margin. Signs are counted likewise. A percentage is null where the mean size is within the margin. Agreement between methods doesn't show that they're right.", "quantities": [{"quantity": "the threshold at 0 K of dissociative ionisation, in eV", "methods_and_checks": ["A threshold is the least energy that an electron has to bring for the parts at rest, with no barrier or resonance calculated, and a negative one means that the step gives out energy. Single points in PySCF, in a triple-zeta basis with diffuse functions (quadruple zeta for CCSD(T)), on ωB97X-D3(BJ) structures, with a shared spin–orbit shift and, unless the value is vertical, zero-point energy. A member may never have been made. Each ion has the lowest form that any start reached. Other isomers weren't searched for, and may lie lower. The check that follows covers only the members that are marked as within it. On 16 measured thresholds of dissociative ionisation (of halomethanes, three hydrides and three carbonyls), ωB97M-V is off by a mean of 0.25 eV (2.1%), which passes the limit of 3% that was set beforehand, as do its trends."], "members": [{"member": "e⁻ + SiH2(C2H4) → SiH2⁺ + C2H4 + 2 e⁻", "ωB97M-V": 10.93, "PBE0-D3(BJ)": 11.09, "r²SCAN-D4": 11.07, "B2GP-PLYP-D3(BJ)": 10.82, "CCSD(T)": 10.96}, {"member": "e⁻ + GeH2(C2H4) → GeH2⁺ (as loosely held pieces) + C2H4 + 2 e⁻", "note": "GeH2⁺ has 2 stretched or broken Ge–H bonds (2.19 Å) and 1 new H–H contact at a bonding distance (0.77 Å). Without the long bonds, its pieces are Ge (Hirshfeld charge +0.82) and H2 (Hirshfeld charge +0.18). So this value isn't comparable with an intact ion's.", "ωB97M-V": 9.4, "PBE0-D3(BJ)": 9.72, "r²SCAN-D4": 9.91, "B2GP-PLYP-D3(BJ)": 9.52, "CCSD(T)": 9.59}, {"member": "e⁻ + SnH2(C2H4) → SnH2⁺ (as loosely held pieces) + C2H4 + 2 e⁻", "note": "SnH2⁺ has 2 stretched or broken Sn–H bonds (2.47 Å) and 1 new H–H contact at a bonding distance (0.76 Å). Without the long bonds, its pieces are Sn (Hirshfeld charge +0.86) and H2 (Hirshfeld charge +0.14). So this value isn't comparable with an intact ion's.", "ωB97M-V": 8.23, "PBE0-D3(BJ)": 8.39, "r²SCAN-D4": 8.5, "B2GP-PLYP-D3(BJ)": 8.19, "CCSD(T)": 8.25}], "agreement": {"margin": 0.05, "all methods": {"on_each_member's_sign": {"agree": 3, "disagree": 0}, "on_each_pair's_order": {"agree": 3, "disagree": 0}}, "PBE0-D3(BJ) against ωB97M-V": {"on_each_member's_sign": {"agree": 3, "disagree": 0}, "on_each_pair's_order": {"agree": 3, "disagree": 0}, "mean_difference": 0.213, "mean_absolute_difference_as_percent_of_the_mean_size": 2.2, "mean_absolute_difference_in_changes_between_members_as_percent_of_their_mean_size": 5.9}, "r²SCAN-D4 against ωB97M-V": {"on_each_member's_sign": {"agree": 3, "disagree": 0}, "on_each_pair's_order": {"agree": 3, "disagree": 0}, "mean_difference": 0.307, "mean_absolute_difference_as_percent_of_the_mean_size": 3.2, "mean_absolute_difference_in_changes_between_members_as_percent_of_their_mean_size": 13.7}, "B2GP-PLYP-D3(BJ) against ωB97M-V": {"on_each_member's_sign": {"agree": 3, "disagree": 0}, "on_each_pair's_order": {"agree": 3, "disagree": 0}, "mean_difference": -0.01, "mean_absolute_difference_as_percent_of_the_mean_size": 0.9, "mean_absolute_difference_in_changes_between_members_as_percent_of_their_mean_size": 8.5}, "CCSD(T) against ωB97M-V": {"on_each_member's_sign": {"agree": 3, "disagree": 0}, "on_each_pair's_order": {"agree": 3, "disagree": 0}, "mean_difference": 0.08, "mean_absolute_difference_as_percent_of_the_mean_size": 0.8, "mean_absolute_difference_in_changes_between_members_as_percent_of_their_mean_size": 6.3}}}, {"quantity": "the threshold at 0 K of dissociative attachment, with the electron on what remains, in eV", "methods_and_checks": ["A threshold is the least energy that an electron has to bring for the parts at rest, with no barrier or resonance calculated, and a negative one means that the step gives out energy. Single points in PySCF, in a triple-zeta basis with diffuse functions (quadruple zeta for CCSD(T)), on ωB97X-D3(BJ) structures, with a shared spin–orbit shift and, unless the value is vertical, zero-point energy. A member may never have been made. Each ion has the lowest form that any start reached. Other isomers weren't searched for, and may lie lower. Thresholds of attachment aren't checked against measurements."], "members": [{"member": "e⁻ + SiH2(C2H4) → SiH2⁻ + C2H4", "ωB97M-V": 0.9, "PBE0-D3(BJ)": 0.92, "r²SCAN-D4": 0.82, "B2GP-PLYP-D3(BJ)": 0.89, "CCSD(T)": 0.79}, {"member": "e⁻ + GeH2(C2H4) → GeH2⁻ + C2H4", "ωB97M-V": -0.35, "PBE0-D3(BJ)": -0.24, "r²SCAN-D4": -0.29, "B2GP-PLYP-D3(BJ)": -0.25, "CCSD(T)": -0.36}, {"member": "e⁻ + SnH2(C2H4) → SnH2⁻ + C2H4", "ωB97M-V": -0.63, "PBE0-D3(BJ)": -0.6, "r²SCAN-D4": -0.66, "B2GP-PLYP-D3(BJ)": -0.54, "CCSD(T)": -0.67}], "agreement": {"margin": 0.05, "all methods": {"on_each_member's_sign": {"agree": 3, "disagree": 0}, "on_each_pair's_order": {"agree": 3, "disagree": 0}}, "PBE0-D3(BJ) against ωB97M-V": {"on_each_member's_sign": {"agree": 3, "disagree": 0}, "on_each_pair's_order": {"agree": 3, "disagree": 0}, "mean_difference": 0.0533, "mean_absolute_difference_as_percent_of_the_mean_size": 8.5, "mean_absolute_difference_in_changes_between_members_as_percent_of_their_mean_size": 5.9}, "r²SCAN-D4 against ωB97M-V": {"on_each_member's_sign": {"agree": 3, "disagree": 0}, "on_each_pair's_order": {"agree": 3, "disagree": 0}, "mean_difference": -0.0167, "mean_absolute_difference_as_percent_of_the_mean_size": 9.0, "mean_absolute_difference_in_changes_between_members_as_percent_of_their_mean_size": 9.2}, "B2GP-PLYP-D3(BJ) against ωB97M-V": {"on_each_member's_sign": {"agree": 3, "disagree": 0}, "on_each_pair's_order": {"agree": 3, "disagree": 0}, "mean_difference": 0.06, "mean_absolute_difference_as_percent_of_the_mean_size": 10.6, "mean_absolute_difference_in_changes_between_members_as_percent_of_their_mean_size": 7.2}, "CCSD(T) against ωB97M-V": {"on_each_member's_sign": {"agree": 3, "disagree": 0}, "on_each_pair's_order": {"agree": 3, "disagree": 0}, "mean_difference": -0.0533, "mean_absolute_difference_as_percent_of_the_mean_size": 8.5, "mean_absolute_difference_in_changes_between_members_as_percent_of_their_mean_size": 6.5}}}]}